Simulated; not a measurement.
{"formula": "AgScO2", "space_group": "P6_3/mmc", "property": "refractive index and optical absorption", "method": {"name": "r²SCAN by independent particles, moved to HSE06's gap, without excitons, local fields, phonons or spin–orbit coupling", "program": "dft", "known_error": "In our tests on 54 crystals with direct gaps over 1.2 eV, it missed the refractive index measured below the gap by 3% on average, while Abbe numbers were about a quarter too high, and absorption near the edge was often only half the measured."}, "notes": ["The onsets share the error of HSE06's gap. In our tests on 80 compounds of Cu or Ag, HSE06 missed the measured gap by 0.35 eV on average, and was usually too narrow.", "The remaining notes are on the crystal's structure and ground state.", "r²SCAN puts Cu's and Ag's filled d levels too high, so such a compound's gap is typically 0.8 to 1.5 eV too narrow, and can close."], "structure": {"cell": {"a": 3.204, "c": 12.401}, "sites": [["Ag", "2c", "1/3", "2/3", 0.25], ["Sc", "2a", 0, 0, 0], ["O", "4f", "1/3", "2/3", 0.0826]], "relaxed_in": "r²SCAN", "starting_structure": "a calculated one from the Materials Project"}, "values": {"refractive_index_at_long_wavelengths": 2.19, "electronic_permittivity": 4.81, "refractive_index_at_589_nm": 2.28, "refractive_index_at_589_nm_by_polarisation": {"across c": 2.31, "along c": 2.2}, "birefringence_at_long_wavelengths": 0.091, "birefringence_at_589_nm": 0.115, "abbe_number": 20, "onset_of_direct_absorption_at_1_per_μm_eV": 4.47, "onset_above_band_gap_eV": 0.92, "onset_of_direct_absorption_at_10_per_μm_eV": 4.52, "direct_absorption_at_589_nm_per_μm": 0, "efficiency_of_an_ideal_solar_cell_0.5_μm_thick_by_direct_absorption_percent": 0.0}, "ground_state": {"method": "r²SCAN", "program": "dft", "energy_above_hull_meV_per_atom": 0, "magnetic_order": "none"}, "notes_on_the_results": {"notes": ["Every transition is moved up by 1.14 eV, which makes the least direct gap 4.24 eV, as in HSE06. The band gap in HSE06 is 3.55 eV, and without phonons nothing is absorbed between the two.", "The transition across r²SCAN's least direct gap, at Γ, is forbidden or nearly so: its Kane energy 2|p|²/m is under 0.01 eV. The first transition at that point whose mean Kane energy is 1 eV or more lies 0.72 eV higher.", "Some polarisation reaches 1 per μm at 4.47 eV, and at 4.73 eV all of them do, a spread of 0.26 eV. By axis, it is first reached at 4.47 eV across c and 4.73 eV along c.", "Up to 11 eV, the mean ε₂, smoothed, has peaks of 8.8 at 5.6 eV, 5.7 at 6.8 eV, 3.5 at 8.2 eV and 5.1 at 9.7 eV."]}, "run_times": {"this_property": ["HSE06 single point with band energies (8 atoms, 98 k-points, bands at 5 k-points): 16 s on 16 vCPUs (AMD EPYC).", "r²SCAN single point with independent-particle optics, 2 runs (8 atoms, 243 k-points): 7 s (1 k-point for the optics, 24 empty bands) and 2.4 min (35 empty bands) on 4 vCPUs (AMD EPYC).", "Together these used 14 vCPU-minutes."]}}